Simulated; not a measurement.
{"film": "amorphous In–Ga–Zn oxide (In:Ga:Zn = 1:1:2)", "defect": "one F in place of an O", "series": "F atoms in place of O in amorphous In–Ga–Zn oxide (In:Ga:Zn = 1:1:2), from site to site", "method": "Plane-wave PAW DFT in our DFT code, at the one k-point (¼, ¼, ¼) and at the film's own fixed lattice. r²SCAN found the structures, with the middle of a smooth cutoff at 330 eV in the searches and then at 540 eV. HSE06, DD-PBE0 and HISS are single points at those structures, at 510 eV. DD-PBE0 has 1/ε∞ = 0.28 of exact exchange, by the film's calculated ε∞, and HISS is a double range-separated hybrid. An even number of electrons was relaxed without spin, and then tested for a lower magnetic state in r²SCAN, but not in the hybrids. \"HSE06, relaxed\" is no single point, but has each structure converged again in HSE06. At each charge DFT relaxed starting structures about the site. Where a first round of those gave a form of the wanted sort, with an even number of electrons, a learned potential proposed more. The lowest form of that sort was taken, which needn't be the lowest in the cell. Where hops were searched, it then settled, step by step, into any lower minimum that it reaches with its charge kept, either over less than 0.2 eV or, if that minimum is no hop away, by a way no higher than its lowest hop. The film wasn't annealed about it. At +1 it's the ion F⁻ at the chosen O's site, or within 2.5 Å of it. At −1, r²SCAN searched for a form that traps two further electrons on metals, of which one lies within 4.2 Å of that site or of the ion. Where there is none, or the level (+1/−1) lies over the conduction edge, it's a shallow donor as far as this search shows, and any such trap is at most metastable. Its starts had the ion at or beside its site, so that form and level are for an ion that has had no time to diffuse away. Parting into a neutral vacancy and a distant ion is often lower, and is estimated apart, where both were calculated. That adds the vacancy's formation energy to that of the added ion that is its cell's lowest in r²SCAN, with no interaction or barrier. Charge 0 wasn't searched, since all three traps of one electron that we tested gave it to the band in a larger cell. A formation energy has the Fermi level at the same method's conduction edge, counts F from ½F₂ and O from ½O₂ at rest, and has Kumagai and Oba's correction for a charge's images. A level (q/q′) is the Fermi level at which those charges' lowest forms tie. Unless they say otherwise, levels are counted from the same method's conduction edge in the perfect cell, with its atoms at rest, so a positive one is in the band. The valence edge is that cell's highest filled level, and a level under it means that the holes would rather be in the band. Two charges' forms may lie at different places, and what is calculated from both then includes the energy of that move. The edges are from a 2×2×2 mesh through Γ. Electrons that spread over more than a quarter of the atoms are the band's, and give no value. Atoms' charges and spins, lengths and harmonic wavenumbers are r²SCAN's, the last with all but the defect's own atoms held. A free energy adds the ideal gases, those atoms' modes and an O₂'s spin states, less the chosen O's three modes for each O of the film that those atoms include or replace, and no other change in the film's vibrations or edges. To see whether the glass itself had relaxed, each of r²SCAN's forms was undone and relaxed, which can miss a gain. A form one hop away wasn't, and may include one. It's the end of a hop that was recorded, and others may end lower. In, Ga and Zn count as bonded to O, F or N within 2.65, 2.35 and 2.5 Å, and to Cl within 0.35 more. Two anions are bonded within 2.1 Å, or 2.3 with Cl. A metal's count of O leaves out an added O₂. Its bond to O is broken or made if it passes that length by 0.15 Å on both sides. Coordinates are in Å from the middle of the defect's anions, or from the O that has most of a lone hole, as are a form's distances to the chosen site and to other forms. The film's change leaves out any atom that is added or taken out, with its bonds.", "film's_making": "The film is modelled by 8 cubic, periodic and stoichiometric cells of 162 atoms, with no surface and no hydrogen of their own. A learned potential cooled each from a melt, at 30 K/ps from 1,900 to 700 K, at no pressure. Most compositions were cooled more slowly, but those like this one then tend to crystallise. r²SCAN relaxed the cells to zero pressure, though a cube keeps a shear stress of about 1 GPa, and aged them: it put a vacancy (neutral, and +2) or a proton at each O, or a hydride beside each metal atom, relaxed, undid that and relaxed again, and kept any form that was over 0.04 eV lower with no O–O or metal–metal bond. A wider search can still find lower ones. A sputtered or ALD film isn't made so, and its structure may differ.", "known_errors": "At 30 sites of ten such defects in three compositions, r²SCAN's search was repeated with up to twice the starts and other random shakes. Of their 55 forms, 51 kept their energy within 0.05 eV. The other four differed by 0.3 to 0.5 eV (20 to 35% of r²SCAN's mean gap), two each way, so a search can miss a lower form. The two that fell were among the five traps beside F or Cl, so the level (+1/−1) may well be too high, there by 0.15 eV. In cells four times as large, relaxed again in r²SCAN at the lower cutoff and with no new search, 55 formation energies moved by 0.13 eV, and 39 levels by 0.12 (root mean squares; both about 9% of that gap). Those of charged added O, of two holes and of two trapped electrons moved by up to 0.5. At the same structures, 16 r²SCAN levels differed in VASP by 0.04 eV, and 47 formation energies by 0.08 (root mean squares; 3 and 6% of that gap). From each method's conduction edge, 27 two-electron levels of added O, and of N, F or Cl in an O's place, lay on average 0.60 eV higher in r²SCAN than in the RPA with G₀W₀'s edge, and 0.42 higher in HSE06 (20 and 14% of G₀W₀'s gap). DD-PBE0's and HISS's differed from the RPA's by 2 and 4% of it (root mean squares).", "lab_check": "No energy or level of this defect in an amorphous film was compared with a measurement, so those and their trends with composition are unchecked. In crystals, the enthalpies of making ZnF₂ and GaF₃ from their metals' oxides and F₂, with O₂ given off, were compared with measured ones, at 298 K and with r²SCAN's harmonic modes. HSE06's were 2.5% off (0.05 eV for each F; a root mean square), within our bar of 0.2 eV, r²SCAN's and DD-PBE0's 3%, and HISS's 6%. In crystalline In₂O₃ and ZnO, r²SCAN's search found no form that traps further electrons. That agrees with measured films of In₂O₃ and (Mg,Zn)O, in which F is a shallow donor, though most of their F gives no carrier. HSE06's gap of amorphous InGaZnO₄ is 21% under measured ones, and DD-PBE0's and HISS's are 8 to 9% over.", "cell": {"atoms": "In18 Ga18 Zn36 O90", "side_Å": 12.91, "film's_density_g/cm³": 5.67}, "site": "cell 7, site 108 (GaZn2), an O that was chosen at random, apart from its cell's others, though its defect then led to a lower form of the cell", "that_O_in_the_perfect_film": {"its_metals_(and_how_many_O_each_has)": "Ga at 1.82 Å (4 O), Zn at 1.96 Å (4 O), Zn at 1.97 Å (4 O)", "Bader_charge_e": -1.3, "electron's_potential_energy_over_the_mean_at_O_eV": 0.3, "atoms_within_3.5_Å_of_it_xyz": "O 0.00 0.00 0.00; Ga -0.01 -1.13 -1.42; Zn -1.08 0.65 1.49; Zn 0.16 1.91 -0.47; O -0.43 2.56 1.35; O -1.47 2.18 -1.45; O -0.70 -0.22 -2.91; O -1.11 -2.56 -1.19; O 1.61 -1.83 -2.11; Ga -2.18 0.75 -2.31; O -0.96 -0.44 3.11; O 1.79 2.76 -0.86; Zn -2.35 -2.42 0.45; O 1.67 -1.61 2.51; O 3.38 -0.49 -0.02; Zn 2.65 -2.05 0.89; O -3.24 -0.33 -1.23"}, "cell's_gap_eV": {"r²SCAN": 1.55, "HSE06": 2.66, "DD-PBE0": 3.65, "HISS": 3.57, "HSE06, relaxed": 2.69}, "calculated_static_permittivity_in_the_correction": 11.5, "charges": [{"charge": "+1", "starting_structures": "21", "it_is": "a fluoride ion", "its_anions": [{"atom": "F", "its_metals_(and_how_many_O_each_has)": "Ga at 1.90 Å (3 O), Zn at 2.21 Å (3 O), Zn at 2.31 Å (3 O)", "Bader_charge_e": -0.79}], "from_the_chosen_site_Å": 0.08, "film's_change": {"furthest_move": "Zn by 0.42 Å"}, "atoms_within_3.5_Å_xyz": "F 0.00 0.00 0.00; Ga 0.00 -1.17 -1.50; Zn 0.11 2.19 -0.31; Zn -1.13 0.84 1.83; O -0.69 -0.16 -2.87; O -1.46 2.19 -1.35; O -1.11 -2.52 -1.11; O -0.46 2.60 1.49; O 1.65 -1.80 -2.04; Ga -2.18 0.78 -2.23; O 1.62 -1.52 2.50; O -0.99 -0.44 3.20; O 3.37 -0.45 0.04; O 1.79 2.78 -0.82; O -3.21 -0.30 -1.13; Zn -2.37 -2.41 0.54; Zn 2.67 -2.03 0.95", "its_own_atoms'_wavenumbers_cm⁻¹": [391, 221, 160], "formation_energy_eV": {"r²SCAN": -0.87, "HSE06": -0.65, "DD-PBE0": -0.25, "HISS": -0.31, "HSE06, relaxed": -0.62}, "of_which_the_images'_correction_in_r²SCAN_eV": 0.14, "to_add_for_a_free_energy_eV": {"against": "1 bar of F₂ and 0.2 bar of O₂", "100 °C": -0.07, "400 °C": -0.14}}, {"charge": "−1", "starting_structures": "39, of which 28 shared their charge with a band, or had no bond to hold it", "it_is": "a fluoride ion, with two electrons trapped near it", "its_anions": [{"atom": "F", "its_metals_(and_how_many_O_each_has)": "Zn at 2.03 Å (4 O), Ga at 2.13 Å (4 O)", "Bader_charge_e": -0.83}], "trapped_electrons": {"of_the_highest_filled_level": "Ga with 3 O has 22% (and gains 0.63 e), Zn with 3 O has 21% (and gains 0.44 e)", "closest_of_those_metals": "Ga–Zn at 2.49 Å, against 3.19 in the perfect film"}, "from_the_chosen_site_Å": 1.4, "film's_change": {"furthest_move": "Zn by 0.94 Å", "move_over_0.5_Å": "2 Zn and 2 O", "bonds_broken": "1 In–O and 2 Zn–O", "bonds_made": "1 Ga–O and 3 Zn–O"}, "atoms_within_3.5_Å_xyz": "F 0.00 0.00 0.00; Zn -1.16 1.51 0.72; Ga -0.01 -1.09 1.83; Ga 0.20 0.10 -2.48; Zn -2.05 -1.43 -0.66; O -0.97 0.44 2.40; O 1.81 -0.77 1.76; O -1.11 -2.33 0.90; O -0.89 -1.44 -2.27; O -2.82 -0.05 0.47; Zn 2.72 -1.06 0.03; Zn 0.30 2.43 -1.61; Zn 1.88 1.01 2.24; O -0.22 3.21 0.24; O 1.75 -2.68 -0.81; Zn -0.08 -3.32 -0.44", "its_own_atoms'_wavenumbers_cm⁻¹": [306, 263, 192], "trapped_electrons'_Kohn–Sham_level_from_the_conduction_edge_eV": {"r²SCAN": -0.18, "HSE06": -0.72, "DD-PBE0": -1.58, "HISS": -1.18, "HSE06, relaxed": -0.82}, "formation_energy_eV": {"r²SCAN": 1.24, "HSE06": 1.15, "DD-PBE0": 0.79, "HISS": 1.08, "HSE06, relaxed": 1.1}, "of_which_the_images'_correction_in_r²SCAN_eV": 0.11, "to_add_for_a_free_energy_eV": {"against": "1 bar of F₂ and 0.2 bar of O₂", "100 °C": -0.07}}], "between_the_charges'_forms_in_r²SCAN_Å": {"+1 and −1": 1.4}, "levels_from_the_conduction_edge_eV": {"(+1/−1)": {"r²SCAN": 1.06, "HSE06": 0.9, "DD-PBE0": 0.52, "HISS": 0.7, "HSE06, relaxed": 0.86}}, "stablest_of_these_charges_at_the_conduction_edge,_before_any_hop": {"r²SCAN": "+1", "HSE06": "+1", "DD-PBE0": "+1", "HISS": "+1", "HSE06, relaxed": "+1"}, "those_methods_agree_on_it": true, "formation_energy_of_this_site's_bare_vacancy,_before_any_settling_elsewhere,_by_charge_eV": {"+2": {"r²SCAN": 3.8, "HSE06": 3.99, "DD-PBE0": 4.84, "HISS": 4.87, "HSE06, relaxed": 4.05}, "0": {"r²SCAN": 3.91, "HSE06": 3.73, "DD-PBE0": 3.79, "HISS": 4.1, "HSE06, relaxed": 3.72}}, "energy_of_filling_it_from_½F₂,_with_electrons_at_the_conduction_edge_eV": {"from charge 0 to +1": {"r²SCAN": -4.78, "HSE06": -4.39, "DD-PBE0": -4.04, "HISS": -4.41, "HSE06, relaxed": -4.35}, "from charge +2 to +1": {"r²SCAN": -4.67, "HSE06": -4.65, "DD-PBE0": -5.09, "HISS": -5.18, "HSE06, relaxed": -4.68}}, "if_it_parts_into_that_vacancy_and_a_distant_ion": {"added_ions_compared_in_this_cell": 2, "formation_energy_of_the_lowest_at_−1_eV": {"r²SCAN": -3.45, "HSE06": -3.44, "DD-PBE0": -3.92, "HISS": -4.13, "HSE06, relaxed": -3.46}, "its_sum_with_the_neutral_vacancy's_eV": {"r²SCAN": 0.46, "HSE06": 0.29, "DD-PBE0": -0.12, "HISS": -0.03, "HSE06, relaxed": 0.26}, "that_sum_over_the_searched_form_at_−1_eV": {"r²SCAN": -0.79, "HSE06": -0.85, "DD-PBE0": -0.91, "HISS": -1.12, "HSE06, relaxed": -0.84}, "level_(+1/−1)_with_that_sum,_from_the_conduction_edge_eV": {"r²SCAN": 0.66, "HSE06": 0.47, "DD-PBE0": 0.06, "HISS": 0.14, "HSE06, relaxed": 0.44}}, "notes": ["Adding this defect and undoing it lowered the cell by 0.49 eV in r²SCAN, so the search began again from the lower cell, in which the chosen O may have moved, and all values are counted from that.", "At charge −1, a lower form was kept from the search before that. Its film's change may include the difference between the two cells.", "At charge −1, in r²SCAN, the highest filled level lies over the conduction edge or within 0.3 eV of it, so in a larger cell the band may take its electrons.", "At charge −1, the film doesn't go back once the defect is undone, but in r²SCAN stays 0.05 eV over where it began.", "In r²SCAN, HSE06, DD-PBE0, HISS and relaxed HSE06 it's a shallow donor here, unless the ion can leave its site behind, and this form at −1 is at most metastable."], "note_on_the_runs": "A run of rough relaxations has up to four, with the time of all and the steps of the longest.", "run_times": ["rough r²SCAN relaxations of a search, in our DFT code, 65 runs (162 atoms): 73 to 2,211 s each on 4 vCPUs (AMD EPYC, Intel Xeon).", "relaxations with a learned potential, and not DFT, 2 runs (162 atoms): 6 s each on one shared H100.", "r²SCAN relaxation and single point, in our DFT code, 4 runs (162 atoms): 154 to 251 s each on 8 vCPUs (AMD EPYC).", "single points in HSE06, DD-PBE0, HISS, with the search for lower states, in our DFT code, 2 runs (162 atoms): 1,377 to 2,449 s each on 16 vCPUs (Intel Xeon).", "HSE06 relaxation and single point, in our DFT code, 2 runs (162 atoms): 363 to 1,529 s each on 16 vCPUs (AMD EPYC, Intel Xeon).", "r²SCAN force constants by finite differences, in our DFT code, 3 runs (162 atoms): 151 to 239 s each on 8 vCPUs (AMD EPYC).", "single points in HSE06, DD-PBE0, HISS, with the search for lower states, in our DFT code (162 atoms): 43 s on one H100.", "HSE06 relaxation and single point, in our DFT code (162 atoms): 25 s on one H100.", "the molecule F₂ in each method, with its modes, in our DFT code (2 atoms): 385 s on 8 vCPUs (Intel Xeon).", "the molecule O₂ in each method, in our DFT code (2 atoms): 54 s on one H200.", "rough r²SCAN relaxations of a search, in our DFT code (162 atoms): 50 s on 8 vCPUs (AMD EPYC).", "single points in r²SCAN, HSE06, DD-PBE0, HISS, with the search for lower states, in our DFT code (162 atoms): 4,665 s on 32 vCPUs (Intel Xeon).", "single points in HSE06, with the search for lower states, in our DFT code (162 atoms): 38 s on one H100.", "r²SCAN relaxation and single point, in our DFT code (162 atoms): 19 s on one H200."]}